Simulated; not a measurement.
{"formula": "La5O2NS4", "space_group": "C2/m", "property": "orbital make-up of the electronic states", "method": {"name": "r²SCAN, with Löwdin's projections of the states", "program": "our DFT code", "known_error": "In our tests on 61 crystals, our DFT code and VASP agreed within 0.05 eV on a centre and 1 point on a share nine times in ten, but another choice of orbitals often changes a share by 10 to 60% of itself, and typically moves a centre by 0.1 eV, or by 0.3 for an early metal's d and 0.7 for a metal's p."}, "notes": ["Our DFT code projects the states on free atoms' orbitals, made orthogonal by Löwdin's method, and our own script averages over energy, so counts and shares are approximate.", "A shell's centre is the mean energy of the middle 80% of its filled states, over all its element's atoms, and its marks are the means around their 10% and 90% points. Its count includes its share of the bonds, so a formally empty shell has one too.", "What a shell has below the lowest energy that is counted, as in the 2s bands of N, O and F, is left out, so its count can be short.", "Energies are from the valence-band top, and states are counted down to −12 eV. A shell may have gaps between its marks, so its centre is a mean and needn't be a level. Weight in a distant band can pull a mark far out, and the centre too.", "The shares of the highest filled and the lowest empty state are means over any states that are degenerate with them. Those within 0.3 eV can differ, since a flatter band nearby can outweigh that state.", "The rest of the states lies in shells that aren't named, such as most elements' outer s, or in no orbital, as between the atoms. Most metals' empty p shells aren't projected on, so their neighbours' counts and shares take in part of that weight.", "The d shell of La is wide enough to take in part of the neighbours' states, so its weight in the filled states can be too high.", "The f shell of La is empty in the free atom, so its count is mixed in from other states, and its weight in the filled states depends much on the projection.", "r²SCAN puts the empty f levels of La too low, so their share of the lowest empty states can be too high.", "The remaining notes are on the crystal's structure and ground state.", "The gap in r²SCAN is typically 20 to 30% too narrow, by our tests."], "values": {"filled_shells": {"La 5d": {"electrons_per_atom": 1.5, "centre_eV": -2.84, "lower_mark_eV": -8.5, "upper_mark_eV": -1.0}, "La 4f": {"electrons_per_atom": 0.2, "centre_eV": -1.84, "lower_mark_eV": -4.5, "upper_mark_eV": -0.5}, "O 2p": {"electrons_per_atom": 4.7, "centre_eV": -3.03, "lower_mark_eV": -3.9, "upper_mark_eV": -1.8}, "N 2p": {"electrons_per_atom": 3.9, "centre_eV": -0.92, "lower_mark_eV": -2.0, "upper_mark_eV": -0.4}, "S 3p": {"electrons_per_atom": 4.7, "centre_eV": -2.15, "lower_mark_eV": -3.3, "upper_mark_eV": -1.1}}, "shares_within_0.3_eV_of_the_valence_band_top_percent": {"N 2p": 65, "S 3p": 13, "La 5d": 9, "La 4f": 8, "the rest": 5}, "shares_within_0.3_eV_of_the_conduction_band_bottom_percent": {"La 5d": 72, "La 4f": 10, "S 3p": 6, "O 2p": 1, "N 2p": 1, "the rest": 9}, "shares_of_the_highest_filled_state_percent": {"N 2p": 69, "S 3p": 11, "La 4f": 9, "La 5d": 5, "the rest": 5}, "shares_of_the_lowest_empty_state_percent": {"La 5d": 73, "La 4f": 9, "S 3p": 7, "O 2p": 2, "N 2p": 1, "the rest": 8}}, "structure": {"cell": {"a": 15.785, "b": 4.097, "c": 16.789, "beta": 101.03}, "sites": [["La", "4i", 0.0165, 0, 0.1673], ["La", "4i", 0.0777, 0, 0.5933], ["La", "4i", 0.2666, 0, 0.2064], ["La", "4i", 0.3591, 0, 0.5859], ["La", "4i", 0.3756, 0, 0.9755], ["O", "4i", 0.138, 0, 0.0964], ["O", "4i", 0.4966, 0, 0.0857], ["N", "4i", 0.0728, 0, 0.4504], ["S", "4i", 0.1786, 0, 0.9005], ["S", "4i", 0.2869, 0, 0.4057], ["S", "4i", 0.3426, 0, 0.7567], ["S", "4i", 0.453, 0, 0.2835]], "relaxed_in": "r²SCAN", "starting_structure": "a calculated one from the Materials Project"}, "ground_state": {"method": "r²SCAN", "program": "our DFT code", "energy_above_hull_meV_per_atom": 3, "magnetic_order": "none"}, "run_times": {"this_property": ["Our DFT code, r²SCAN single point with density of states (24 atoms, 147 k-points, 784-point k-mesh for the density of states): 1.9 min on 16 vCPUs (AMD EPYC)."]}}